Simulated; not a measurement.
{"material": "amorphous SiO₂/largely crystalline HfO₂ with an oxide layer of 75% B and 25% P", "family": "dipole layers between amorphous silica and largely crystalline hafnia", "design": {"dopant": "P", "codopant": "B", "share": 75}, "added_cations_1e14_per_cm2": {"B": 5.44, "P": 1.81}, "method": "Learned potentials made this structure. NEP89 quenched the two films, and PET-MAD relaxed them, and then, with every mass set to 25 u, melted the middle of the stack at 5000 K, held it at 3200 K for 4.5 ps, cooled it to 1400 K in 9 ps and then to 100 K, and relaxed it. r²SCAN at 500 eV (PAW, Γ point, dipole correction) then relaxed it for up to 12 steps, towards 0.12 eV/Å. Atoms tagged 0 stayed where the potentials put them, and those tagged 2 moved as one body. The undoped stacks' and crystalline oxides' values were calculated beforehand in the DFT code, with the same PAW files. A threshold shift is the vacuum step of a blank, which is the same stack with a layer of HfO₂, less this stack's. In trials with P alone, no chain of bonds joined the silica to the hafnia in 3 of 16 cells. The shift of such a cell is that of two separate faces with the oxide between them, and not of a bonded gate stack.", "check_against_measurements": "This method missed its check: for six elements, differences between mean shifts were 0.32 V off, where 0.25 was allowed and predicting no change gives 0.44. That supports a large change's direction, and not its size. The other quantities are unchecked. No measured shift was compared for B. No measured shift was compared for P.", "limits": "There is no silicon channel, gate metal or fixed charge, and the layer was put at the interface by hand. The potentials have no explicit long-range electrostatics. PET-MAD's energies favour large dipoles more than r²SCAN's do, so it probably exaggerates differences between layers. The slab's free faces can set its gap. The melt's height is fixed by an assumed volume for each oxide, which the added thickness mostly repeats.", "note": "This is one small glass. Its step scatters from glass to glass by 0.6 to 1.2 V, depending on the layer, so only the mean of many is a prediction. A state's shares are as the DFT code divides it among the atoms, and another division would give other shares.", "zero_of_the_shifts": "The blank only adds HfO₂ to HfO₂, which should shift nothing, yet its vacuum step lies 0.26 ± 0.05 V from that of the stack with no layer, for an unknown cause. So the zero of these shifts is unsure by about that much, and those from the blank were mostly more negative than the measured ones.", "threshold_shift_of_all_cells_V": {"mean": -0.31, "standard_error": 0.099, "cells": 124, "mean_from_the_stack_with_no_layer": -0.061}, "r2SCAN": {"vacuum_step_hafnia_less_silica_eV": 0.489, "slab_gap_eV": 3.415, "highest_filled_state_shares": {"O": 0.95, "Si": 0.0, "Hf": 0.05, "P": 0.0, "B": 0.0}, "lowest_empty_state_shares": {"O": 0.66, "Si": 0.34, "Hf": 0.0, "P": 0.0, "B": 0.0}, "threshold_shift_V": -2.28, "largest_force_left_eV_per_angstrom": 1.699, "dopants": {"B": {"effective_coordination_number": 3.09, "oxygen_bond_angstrom": 1.376, "share_of_its_oxygens_on_Si": 0.28, "share_of_its_oxygens_on_Hf": 0.5}, "P": {"effective_coordination_number": 3.97, "oxygen_bond_angstrom": 1.534, "share_of_its_oxygens_on_Si": 0.0, "share_of_its_oxygens_on_Hf": 0.62}}, "Si_O_Si_bridges": 45, "oxygens_on_one_Si": 5, "O_O_bonds": 0}, "structure_from_the_learned_potentials": {"cell_angstrom": [10.5, 10.5, 29.0], "elements": "O O Si O Si O Si O O O O Si O Si O O Si O O O O O O Si O O O O Si O O O Si Si Si O O Si O O Si O Si O O Si Si O O Si O Si Si O Si Si O O O O O O O O O O O Si O O Si Si Hf O O Hf O Hf Hf O O O O O O Hf O Hf O O O O O Hf Hf O Hf Hf O O Hf Hf O O Hf Hf Hf O O Hf O Hf O O O O O O Hf Hf O O O Hf O Hf O O O O O O O O O O O O Hf O O O Hf Hf O P B B O O O B B O P O B O O O B O O O O O", "tags": "1110001100010010101011111100111101111010010011000101000010111001101101012222221122122222112122221221112112112121112222121212112111211111211211211111111111111111111111", "positions_angstrom": [[7.365, 2.59, 10.238], [3.638, 5.419, 10.29], [0.578, 6.272, 10.877], [10.055, 2.446, 9.009], [4.059, 4.326, 6.059], [10.076, 6.903, 7.851], [3.322, 6.298, 11.678], [8.367, 1.188, 12.404], [9.13, 8.247, 5.972], [6.52, 6.773, 7.814], [8.006, 0.011, 5.904], [4.493, 8.956, 10.712], [5.602, 4.932, 5.993], [1.937, 6.441, 5.751], [1.247, 7.305, 9.778], [5.473, 0.71, 6.642], [6.993, 5.064, 12.208], [7.048, 4.171, 8.046], [7.527, 6.577, 12.249], [9.766, 10.467, 7.757], [9.064, 0.249, 10.133], [5.709, 8.154, 10.057], [1.76, 0.552, 10.225], [2.824, 0.286, 9.118], [4.88, 3.306, 9.354], [9.889, 7.09, 11.545], [3.003, 5.303, 5.213], [2.064, 6.485, 7.377], [8.949, 10.368, 11.69], [7.989, 3.795, 12.43], [2.107, 3.432, 9.367], [4.083, 6.163, 13.095], [3.913, 1.186, 6.486], [8.37, 7.584, 11.331], [6.454, 3.749, 9.532], [4.804, 10.202, 11.675], [1.748, 5.994, 11.951], [9.46, 9.825, 6.267], [6.436, 4.934, 10.658], [7.665, 1.368, 8.099], [1.809, 9.397, 6.009], [8.115, 7.581, 9.718], [6.841, 5.403, 6.991], [6.835, 9.361, 8.018], [8.002, 9.069, 11.855], [0.582, 3.333, 9.961], [6.793, 7.977, 8.873], [0.389, 10.054, 5.484], [3.007, 0.001, 5.776], [4.634, 1.13, 12.517], [3.948, 2.685, 5.767], [3.529, 4.221, 9.16], [1.074, 7.456, 8.212], [0.328, 6.162, 5.446], [9.141, 1.09, 8.774], [9.542, 6.713, 6.324], [3.402, 1.91, 11.726], [3.537, 4.511, 7.54], [3.805, 9.592, 9.319], [5.915, 2.065, 12.276], [0.07, 4.859, 10.207], [3.166, 1.264, 7.931], [1.465, 8.93, 7.572], [0.758, 2.564, 11.404], [3.497, 7.888, 11.341], [2.218, 7.992, 5.247], [10.347, 9.907, 12.273], [7.431, 2.379, 11.872], [8.254, 5.712, 6.211], [4.357, 0.924, 14.045], [6.946, 0.243, 7.148], [1.864, 1.422, 11.699], [9.787, 8.819, 23.349], [2.783, 2.322, 21.78], [8.032, 4.726, 23.776], [8.036, 0.912, 22.261], [9.781, 2.324, 21.778], [4.534, 0.912, 22.264], [4.376, 9.236, 17.131], [8.082, 1.197, 20.187], [2.783, 7.57, 21.764], [1.035, 9.964, 23.781], [7.94, 8.743, 19.273], [8.038, 9.968, 23.782], [9.785, 5.042, 21.961], [6.286, 8.82, 23.353], [6.284, 10.296, 21.972], [1.036, 6.157, 22.244], [5.408, 6.6, 15.096], [7.902, 3.607, 19.457], [4.532, 9.967, 23.787], [1.062, 6.4, 20.142], [9.79, 7.57, 21.761], [2.785, 3.575, 23.362], [6.284, 3.578, 23.357], [8.033, 2.282, 23.733], [2.872, 2.521, 19.63], [9.783, 3.576, 23.36], [9.786, 10.296, 21.966], [4.361, 6.128, 20.091], [2.648, 7.864, 19.571], [8.124, 5.158, 18.085], [4.536, 2.28, 23.737], [2.524, 1.379, 18.17], [6.348, 7.597, 19.47], [1.035, 0.911, 22.26], [9.777, 2.552, 19.663], [2.351, 3.92, 17.387], [1.035, 7.521, 23.72], [9.631, 7.797, 19.657], [1.035, 4.72, 23.778], [9.774, 2.636, 16.317], [9.913, 3.976, 17.887], [4.665, 8.614, 19.312], [6.285, 5.043, 21.956], [8.038, 7.528, 23.715], [6.28, 2.322, 21.777], [2.787, 5.04, 21.964], [1.024, 5.287, 18.422], [8.036, 6.16, 22.242], [8.272, 1.35, 15.79], [4.536, 4.724, 23.778], [8.102, 6.316, 20.081], [2.784, 8.818, 23.352], [0.828, 8.957, 19.782], [1.397, 8.105, 15.915], [1.03, 2.277, 23.734], [2.689, 9.365, 18.188], [0.284, 9.243, 17.052], [1.222, 2.135, 15.931], [6.287, 7.573, 21.763], [4.652, 0.439, 16.327], [1.136, 3.724, 19.76], [0.944, 9.077, 14.215], [10.002, 1.428, 18.014], [2.036, 4.289, 14.961], [4.538, 7.527, 23.715], [4.687, 3.784, 19.424], [6.397, 2.176, 19.672], [2.785, 10.295, 21.968], [2.263, 6.802, 17.911], [4.575, 1.307, 20.152], [4.535, 6.159, 22.243], [1.045, 0.041, 18.413], [3.709, 2.6, 15.694], [2.363, 3.17, 16.021], [4.646, 1.444, 15.36], [0.824, 9.956, 13.243], [5.887, 7.804, 17.132], [3.299, 8.447, 15.747], [6.565, 1.589, 17.728], [5.171, 5.922, 13.941], [5.012, 5.114, 19.388], [1.706, 0.516, 13.005], [7.058, 2.113, 16.378], [7.723, 3.501, 16.651], [0.765, 4.955, 15.134], [5.964, 2.178, 15.33], [10.161, 4.181, 15.097], [6.011, 4.948, 13.469], [6.257, 6.813, 16.208], [0.951, 1.193, 20.193], [9.797, 6.446, 18.159], [0.784, 6.242, 15.506], [7.387, 6.14, 16.486], [6.099, 5.584, 18.694]]}, "structure_after_r2SCAN": {"cell_angstrom": [10.5, 10.5, 29.0], "elements": "O O Si O Si O Si O O O O Si O Si O O Si O O O O O O Si O O O O Si O O O Si Si Si O O Si O O Si O Si O O Si Si O O Si O Si Si O Si Si O O O O O O O O O O O Si O O Si Si Hf O O Hf O Hf Hf O O O O O O Hf O Hf O O O O O Hf Hf O Hf Hf O O Hf Hf O O Hf Hf Hf O O Hf O Hf O O O O O O Hf Hf O O O Hf O Hf O O O O O O O O O O O O Hf O O O Hf Hf O P B B O O O B B O P O B O O O B O O O O O", "tags": "1110001100010010101011111100111101111010010011000101000010111001101101012222221122122222112122221221112112112121112222121212112111211111211211211111111111111111111111", "positions_angstrom": [[7.346, 2.61, 10.191], [3.577, 5.458, 10.174], [0.504, 6.248, 10.85], [10.055, 2.446, 9.009], [4.059, 4.326, 6.059], [10.076, 6.903, 7.851], [3.222, 6.291, 11.561], [8.191, 1.163, 12.374], [9.13, 8.247, 5.972], [6.52, 6.773, 7.814], [8.006, 0.011, 5.904], [4.482, 8.888, 10.647], [5.602, 4.932, 5.993], [1.937, 6.441, 5.751], [1.191, 7.28, 9.778], [5.473, 0.71, 6.642], [6.913, 5.049, 12.218], [7.048, 4.171, 8.046], [7.475, 6.546, 12.233], [9.766, 10.467, 7.757], [8.912, 0.241, 10.104], [5.627, 8.02, 9.968], [1.427, 0.444, 9.973], [2.963, 0.58, 9.38], [4.851, 3.304, 9.344], [9.847, 7.068, 11.564], [3.003, 5.303, 5.213], [2.064, 6.485, 7.377], [8.815, 10.37, 11.658], [7.861, 3.745, 12.433], [2.082, 3.434, 9.345], [4.003, 5.994, 12.899], [3.913, 1.186, 6.486], [8.333, 7.559, 11.35], [6.421, 3.762, 9.513], [5.06, 10.001, 11.669], [1.681, 5.937, 11.887], [9.46, 9.825, 6.267], [6.374, 4.924, 10.659], [7.665, 1.368, 8.099], [1.809, 9.397, 6.009], [8.102, 7.602, 9.736], [6.841, 5.403, 6.991], [6.835, 9.361, 8.018], [7.961, 9.03, 11.892], [0.566, 3.328, 9.95], [6.793, 7.977, 8.873], [0.389, 10.054, 5.484], [3.007, 0.001, 5.776], [4.62, 0.956, 12.237], [3.948, 2.685, 5.767], [3.501, 4.216, 9.13], [1.074, 7.456, 8.212], [0.328, 6.162, 5.446], [9.141, 1.09, 8.774], [9.542, 6.713, 6.324], [3.357, 1.354, 11.07], [3.537, 4.511, 7.54], [3.803, 9.741, 9.414], [5.761, 2.05, 12.062], [-0.004, 4.829, 10.192], [3.166, 1.264, 7.931], [1.465, 8.93, 7.572], [0.808, 2.532, 11.375], [3.423, 7.883, 11.278], [2.218, 7.992, 5.247], [10.29, 10.07, 12.136], [7.312, 2.367, 11.803], [8.254, 5.712, 6.211], [4.001, 0.96, 13.666], [6.946, 0.243, 7.148], [1.663, 1.175, 11.474], [9.132, 8.683, 22.949], [2.129, 2.185, 21.38], [7.378, 4.589, 23.376], [7.381, 0.775, 21.861], [9.127, 2.188, 21.377], [3.88, 0.775, 21.864], [3.784, 9.244, 16.774], [7.434, 1.064, 19.772], [2.129, 7.433, 21.364], [0.381, 9.827, 23.381], [7.329, 8.656, 18.962], [7.384, 9.832, 23.382], [9.131, 4.906, 21.561], [5.631, 8.684, 22.953], [5.629, 10.16, 21.572], [0.382, 6.021, 21.844], [5.098, 6.744, 14.853], [7.233, 3.496, 19.162], [3.877, 9.831, 23.386], [0.465, 6.266, 19.758], [9.136, 7.434, 21.361], [2.131, 3.439, 22.962], [5.63, 3.442, 22.957], [7.378, 2.146, 23.333], [2.24, 2.338, 19.227], [9.129, 3.44, 22.959], [9.132, 10.16, 21.565], [3.679, 6.02, 19.678], [2.026, 7.712, 19.201], [7.505, 5.078, 17.818], [3.882, 2.144, 23.337], [1.844, 1.213, 17.747], [5.718, 7.538, 19.118], [0.381, 0.774, 21.859], [9.11, 2.389, 19.281], [1.602, 3.793, 16.852], [0.38, 7.385, 23.32], [9.035, 7.713, 19.244], [0.381, 4.583, 23.377], [9.095, 2.593, 15.971], [9.238, 3.816, 17.624], [3.984, 8.543, 18.944], [5.631, 4.907, 21.556], [7.383, 7.391, 23.315], [5.626, 2.186, 21.377], [2.132, 4.904, 21.563], [0.388, 5.11, 18.074], [7.381, 6.024, 21.842], [7.511, 1.442, 15.321], [3.882, 4.588, 23.378], [7.448, 6.231, 19.675], [2.13, 8.682, 22.952], [0.265, 8.842, 19.466], [0.91, 7.995, 15.826], [0.376, 2.14, 23.334], [1.961, 9.138, 17.631], [-0.48, 8.979, 16.87], [0.462, 2.052, 15.388], [5.632, 7.436, 21.363], [3.972, 0.454, 15.921], [0.543, 3.565, 19.381], [0.612, 9.214, 14.209], [9.339, 1.296, 17.588], [1.294, 4.249, 14.452], [3.884, 7.39, 23.315], [4.005, 3.684, 18.983], [5.755, 2.076, 19.3], [2.13, 10.158, 21.568], [1.638, 6.62, 17.531], [3.928, 1.169, 19.734], [3.881, 6.022, 21.842], [0.353, -0.107, 18.03], [2.903, 2.492, 15.062], [1.599, 3.097, 15.474], [3.987, 1.486, 15.0], [0.691, 10.012, 13.198], [5.392, 7.925, 16.864], [2.847, 8.3, 15.449], [5.937, 1.513, 17.345], [5.026, 5.913, 13.807], [4.336, 5.018, 18.956], [1.699, 0.436, 12.881], [6.351, 2.174, 16.038], [7.034, 3.526, 16.358], [0.11, 4.994, 14.777], [5.177, 2.38, 15.11], [9.492, 4.259, 14.916], [5.954, 4.957, 13.492], [5.864, 6.948, 15.991], [0.279, 1.049, 19.783], [9.223, 6.283, 17.836], [0.226, 6.293, 15.042], [6.962, 6.279, 16.324], [5.428, 5.511, 18.284]]}, "run_times": ["melt and quench of 2 cells with the learned potential PET-MAD, 64 runs (166 atoms): 1,981 to 5,864 s each on 4 vCPUs (AMD EPYC, Intel Xeon).", "r²SCAN relaxation, 127 runs (166 atoms): 99 to 917 s each on 16 vCPUs (AMD EPYC, Intel Xeon).", "HSE06 single point, 4 runs (166 atoms): 399 to 1,049 s each on 16 vCPUs (AMD EPYC, Intel Xeon)."]}